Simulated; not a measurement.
{"formula": "LaCoGe3", "space_group": "I4mm", "property": "sound speeds, the Debye temperature, and rough estimates of the thermal conductivity", "method": {"name": "Christoffel's equation for sound, starting from the crystal as relaxed in LDA", "program": "dft", "run_in": "LDA", "by_quantity": ["Debye temperature, longitudinal speed of sound, transverse speed of sound: LDA, from the elastic constants"], "in_general": "The elastic constants, from strained cells in the ground state's own method, give the speeds and the Debye temperature. Cahill's model gives the conductivity of a glass, and Slack's formula a rough one for the crystal, with no scattering calculated and the anharmonicity guessed from Poisson's ratio. In our test on 51 measured crystals, with r²SCAN's elastic constants, Slack's was typically off by a factor of 2.6, either way. The ground state's own program gives the stresses. Our own scripts fit the elastic constants to them, and apply the published formulas."}, "values": {"longitudinal_sound_speed_of_a_polycrystal_in_km/s": 5.06, "shear_sound_speed_of_a_polycrystal_in_km/s": 2.86, "Debye_mean_of_the_sound_speeds_in_km/s": 3.18, "highest_sound_speed_in_any_direction_in_km/s": 5.19, "lowest_sound_speed_in_any_direction_in_km/s": 2.74, "acoustic_impedance_of_a_polycrystal_in_MRayl": 39.6, "Debye_temperature_from_the_elastic_constants_in_K": 364, "least_lattice_thermal_conductivity_at_300_K_by_Cahill's_model_in_W/(m_K)": 0.81, "lattice_thermal_conductivity_at_300_K_by_Slack's_formula_in_W/(m_K)": null}, "structure": {"cell": {"a": 4.268, "c": 9.684}, "sites": [["La", "2a", 0, 0, 0], ["Co", "2a", 0, 0, 0.3356], ["Ge", "2a", 0, 0, 0.5685], ["Ge", "4b", 0, 0.5, 0.2429]], "relaxed_in": "LDA", "starting_structure": "a measured one from the Crystallography Open Database"}, "notes_on_the_results": {"notes": ["Sound, from the elastic constants by the DFT code's LDA: in a polycrystal 5.06 km/s lengthwise and 2.86 in shear, from a bulk modulus of 115 GPa, a shear modulus of 64.1 GPa and a density of 7.83 g/cm³. Its acoustic impedance is 39.6 MRayl.", "The three waves' speeds in km/s are 5.19, 2.98 and 2.74 along a; 4.97, 2.74 and 2.74 along c. Over all directions they range from 2.74 to 5.19.", "Debye temperature: 364 K, from a mean speed of 3.18 km/s, which is over the single crystal's directions and weights the slowest waves most.", "Cahill's model gives 0.81 W/(m K) at 300 K for the conductivity that its lattice would have as a glass, which is roughly the least that it could have.", "In LDA it is a metal, whose electrons carry and scatter heat, so Slack's estimate is left out."]}, "run_times": {"this_calculation": ["LDA relaxation in a fixed cell for the elastic constants, 4 runs (5 atoms, 16×16×16 k-mesh): from 64 s (5 steps) to 2.9 min (6 steps) on 16 vCPUs (AMD EPYC), summing to 7.2 min."]}}